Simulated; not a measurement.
{"formula": "C18H18SiSn", "space_group": "P-1", "property": "Mössbauer parameters", "of": {"nucleus": "119Sn"}, "method": {"name": "r²SCAN+rVV10", "program": "dft", "known_error": "In our tests its isomer shifts missed 27 measured ones by 0.12 mm/s on average, and its splittings were typically a quarter off, and too large for tin(II)."}, "notes": ["The parameters are for atoms at rest. Velocities are for the γ ray of 23.87 keV. The splitting has the sign of eQVzz, for the excited level's tabulated quadrupole moment Q of −132 mb (Stone, IAEA, INDC(NDS)-0833, 2021).", "The isomer shift is against CaSnO₃ or SnO₂, from the density at the nucleus by a straight line that is fitted to the measured shifts of 27 sites. How well it ranks similar crystals hasn't been tested.", "Spin–orbit coupling is left out, which can move the gradients at and beside Sn. In our tests it moved some heavy elements' by next to nothing, and Bi's in Bi₂Se₃ by over half.", "The remaining notes are on the crystal's structure and ground state.", "In a crystal of molecules, the gap in r²SCAN+rVV10 was typically 35 to 45% narrower than by G₀W₀ in our tests."], "values": {"sites": {"Sn": {"isomer_shift_mm_per_s": 1.33, "quadrupole_splitting_mm_per_s": -0.25, "Vzz_1e21_V_per_m2": 2.81, "asymmetry": 0.76, "Vzz_axis": "at 45° to its shortest bond (to C)"}}}, "structure": {"cell": {"a": 9.543, "b": 9.631, "c": 10.403, "alpha": 72.58, "beta": 64.66, "gamma": 73.9}, "sites": [["Sn", "2i", 0.1566, 0.2065, 0.0727], ["Si", "2i", 0.2839, 0.3877, 0.1087], ["C", "2i", 0.0931, 0.7192, 0.8345], ["C", "2i", 0.0927, 0.2208, 0.802], ["C", "2i", 0.126, 0.2123, 0.6602], ["C", "2i", 0.1528, 0.5863, 0.7859], ["C", "2i", 0.181, 0.9803, 0.3465], ["C", "2i", 0.1994, 0.8039, 0.8187], ["C", "2i", 0.213, 0.9927, 0.1995], ["C", "2i", 0.2122, 0.1829, 0.8566], ["C", "2i", 0.212, 0.8443, 0.4342], ["C", "2i", 0.2759, 0.7182, 0.3754], ["C", "2i", 0.2785, 0.8654, 0.1416], ["C", "2i", 0.2801, 0.1666, 0.5712], ["C", "2i", 0.3095, 0.729, 0.2292], ["C", "2i", 0.3145, 0.5389, 0.7224], ["C", "2i", 0.3608, 0.7563, 0.7562], ["C", "2i", 0.3663, 0.1353, 0.7663], ["C", "2i", 0.4, 0.1282, 0.6242], ["C", "2i", 0.4185, 0.6243, 0.7076], ["H", "2i", 0.0281, 0.7423, 0.1301], ["H", "2i", 0.0315, 0.2414, 0.6201], ["H", "2i", 0.0736, 0.5178, 0.7964], ["H", "2i", 0.1294, 0.0773, 0.3948], ["H", "2i", 0.1573, 0.9087, 0.8535], ["H", "2i", 0.1867, 0.8366, 0.548], ["H", "2i", 0.2327, 0.5444, 0.0478], ["H", "2i", 0.2324, 0.3709, 0.2691], ["H", "2i", 0.2996, 0.6123, 0.4441], ["H", "2i", 0.305, 0.8712, 0.0278], ["H", "2i", 0.3068, 0.1608, 0.4603], ["H", "2i", 0.3606, 0.6312, 0.1829], ["H", "2i", 0.3585, 0.4355, 0.685], ["H", "2i", 0.4414, 0.8235, 0.7447], ["H", "2i", 0.4582, 0.3524, 0.0485], ["H", "2i", 0.4622, 0.106, 0.8049], ["H", "2i", 0.4556, 0.4107, 0.3429], ["H", "2i", 0.4796, 0.9061, 0.4456]], "relaxed_in": "r²SCAN+rVV10", "starting_structure": "a measured one from the Crystallography Open Database"}, "ground_state": {"method": "r²SCAN+rVV10", "program": "dft", "energy_above_hull_meV_per_atom": 226, "magnetic_order": "none"}, "notes_on_the_results": {"notes": ["By Löwdin's projections, Sn's valence shell holds 1.10 s and 2.09 p electrons, of which the p orbital along the axis of Vzz holds 0.70 electrons, and the two across it 0.69 each on average. These counts move charge from anions to cations, so they compare only between sites with like neighbours, and to about 0.03 electron. In our tests an imbalance of under 0.2 electron followed the gradient poorly. In a few test crystals an s electron was worth about +3.6 mm/s of shift, and a p electron −0.4."]}, "run_times": {"this_property": ["r²SCAN+rVV10 single point with electric field gradients (76 atoms, 48 k-points): 27 s on 16 vCPUs (AMD EPYC).", "r²SCAN+rVV10 single point (76 atoms, 48 k-points): 79 s on 16 vCPUs (Intel Xeon).", "Together these used 28 vCPU-minutes."]}}